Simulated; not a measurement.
{"molecule": "CoH2Cl", "what": "The cross section and rate for the ionisation of chlorodihydridocobalt by electrons, with its polarisability, in the gas", "formula": "H2ClCo", "about": "Each species is calculated as one molecule in vacuum, in its lowest form found. Molecules are chosen to fill series, and some have never been made.", "series": ["The ions of MH2Cl, in the gas", "The ions of CoClX2, in the gas", "The ions of CoHₙCl, in the gas", "The ions of CoH₃₋ₙClₙ, in the gas"], "method": {"structure": "The lowest form found of the neutral, a singlet, from starts that the learned potential OrbMol-v2 proposed. It was relaxed in ωB97X-D3(BJ), in PySCF.", "cross_section": "The binary-encounter-Bethe (BEB) model of Kim and Rudd (Phys. Rev. A 50, 3954), a formula with no fitted constant, on the binding and kinetic energies of Hartree–Fock orbitals from PySCF 2.15.1. Those are in def2-TZVP. The level with the largest share (80%) of the orbital that ωB97X-D3(BJ)'s ion lacks is moved to ωB97M-V's vertical ionisation energy, as is any that lies above that, and the others keep Hartree–Fock's energies, which are often too deep. The rates depend strongly on those levels, so they're rougher than the peak. It's the total over all the ions that a collision gives, but leaves out excitation followed by autoionisation. Orbitals of like energies are listed together. Atoms beyond Ne have that basis uncontracted, and SBKJC core potentials, after Huo and Kim (Chem. Phys. Lett. 319, 576). Ionisation from those cores is left out.", "on_G₀W₀'s_levels": "The same sum, on ωB97X-D3(BJ)'s orbitals in that basis, with their binding energies from PySCF's G₀W₀ (density-fitted, by analytic continuation), and with no level moved. Each estimates a band of the photoelectron spectrum, without spin–orbit coupling, though beyond about 20 eV a real band often breaks up into satellites. Levels that DFT puts deeper than 40 eV only keep DFT's energies, and are marked so. A level's make-up is Löwdin's, in the free atoms' orbitals.", "dipole_and_polarisability": "ωB97M-V without its VV10 term, in PySCF, with all electrons in x2c-TZVPPall and diffuse functions. The polarisability is the electronic part alone, from the dipole in small static fields."}, "checks_against_measurements": ["On 1 measured peak cross section of a transition metal's compound, BEB on Hartree–Fock's levels is off by 0.30 Å² (2.0%), but that is too few to judge. BEB on G₀W₀'s levels is off by 9.7%.", "The rates, and the cross sections away from the peak, aren't checked.", "On 23 measured first photoelectron bands of transition metals' compounds (mostly closed shells), G₀W₀ is off by a mean of 0.25 eV (2.6%) and at most 0.7 eV, which passes the limit of 5% that was set beforehand. Their deeper levels aren't checked.", "On 16 measured polarisabilities (of hydrides, halides, three metallocenes and OsO4), ωB97M-V is off by a mean of 0.31 Å³ (3.6%), which passes the limit of 6% that was set beforehand, as do its trends. It had no case like this one, so this counts as unchecked."], "doubts": ["Some of these results are doubtful; see the notes after them."], "vertical_ionisation_energy_eV": {"ωB97M-V": 9.6, "PBE0-D3(BJ)": 9.33, "r²SCAN-D4": 9.23, "B2GP-PLYP-D3(BJ)": 10.28, "CCSD(T)": 9.61}, "Hartree–Fock_orbitals_[binding_eV,kinetic_eV,electrons]": [[11.5, 31.9, 4], [12.8, 38.7, 2], [13.1, 92.2, 2], [14.1, 22.8, 2], [17.0, 214.7, 2], [17.9, 211.8, 2, "moved to the ionisation energy"], [18.1, 206.0, 2], [28.3, 16.0, 2], [83.1, 115.3, 6], [126.4, 60.7, 2]], "BEB_cross_section_Å²": {"10 eV": 0.0126, "12 eV": 0.166, "15 eV": 1.11, "20 eV": 2.88, "30 eV": 5.18, "50 eV": 7.08, "70 eV": 7.53, "100 eV": 7.45, "200 eV": 6.22, "500 eV": 3.91, "1000 eV": 2.46}, "its_peak": {"eV": 78, "Å²": 7.56}, "BEB_rate_coefficient_for_Maxwellian_electrons_m³_per_s": {"kT = 2 eV": {"value": 1.5e-16, "with_the_methods'_highest_and_lowest_ionisation_energies": [1.4e-16, 1.6e-16]}, "kT = 3 eV": {"value": 1.4e-15, "with_the_methods'_highest_and_lowest_ionisation_energies": [1.4e-15, 1.5e-15]}, "kT = 5 eV": {"value": 9.9e-15, "with_the_methods'_highest_and_lowest_ionisation_energies": [9.6e-15, 1e-14]}, "kT = 10 eV": {"value": 5.2e-14, "with_the_methods'_highest_and_lowest_ionisation_energies": [5.1e-14, 5.3e-14]}}, "on_G₀W₀'s_levels": {"G₀W₀_levels_[binding_eV,kinetic_eV,electrons,make-up]": [[10.1, 105.2, 4, "59% Cl 3p, 38% Co 3d"], [10.2, 203.7, 2, "98% Co 3d"], [11.8, 128.4, 2, "62% Co 3d, 38% Cl 3p"], [11.9, 92.6, 2, "49% Cl 3p, 43% Co 3d"], [12.0, 106.7, 2, "54% Co 3d, 36% H 1s"], [12.6, 82.3, 2, "37% Co 3d, 32% Cl 3p"], [13.5, 43.5, 2, "38% H 1s, 29% Cl 3p"], [24.2, 16.4, 2, "93% Cl 3s"], [69.5, 114.3, 6, "99% Co 3p", "DFT's"], [107.6, 60.1, 2, "98% Co 3s", "DFT's"]], "BEB_cross_section_Å²": {"12 eV": 0.268, "15 eV": 1.23, "20 eV": 2.79, "30 eV": 4.95, "50 eV": 6.97, "70 eV": 7.63, "100 eV": 7.81, "200 eV": 6.88, "500 eV": 4.48, "1000 eV": 2.85}, "its_peak": {"eV": 94, "Å²": 7.82}, "BEB_rate_coefficient_for_Maxwellian_electrons_m³_per_s": {"kT = 2 eV": 1.8e-16, "kT = 3 eV": 1.5e-15, "kT = 5 eV": 1e-14, "kT = 10 eV": 5.1e-14}, "agreement": "Its first level, at 10.11 eV, is 5% above ωB97M-V's vertical ionisation energy without its spin–orbit shift. Its peak is 3% above that on Hartree–Fock's levels, and its rate at kT = 3 eV is 8% above theirs."}, "in_ωB97M-V": {"dipole_moment_D": 3.46, "mean_polarisability_Å³": 6.74}, "atoms_in_ωB97X-D3(BJ)_Å": "Co 0.000 0.000 0.000; H 1.268 -0.472 -0.427; H 0.762 1.190 0.129; Cl -0.129 -0.683 1.926", "notes_on_the_results": {"doubts": ["The double hybrid lies 0.68 eV outside the other functionals' range for the vertical ionisation energy. Either side may be wrong, as where one determinant describes a species badly.", "The methods disagree on the spin of CoH2Cl: the quintet is lower in PBE0-D3(BJ), by up to 0.13 eV. The relaxed CoH2Cl is taken as the singlet in every method.", "One start of CoH2Cl rearranged or fell apart, and ended 2.0 eV lower in the search's def2-SVP. The values are for the intact form.", "In ωB97M-V, CoH2Cl⁺ at the neutral's structure is a mixture of spins (⟨S²⟩ is 0.97, against 0.75 for a pure doublet), and no energy is corrected for that."]}, "run_times": ["ωB97X-D3(BJ) relaxations of a neutral species, with its vibrations, and its single points in four functionals and with spin–orbit coupling, and its ions at that structure, its Hartree–Fock orbitals and its dipole in small fields, in PySCF (4 atoms): 885 s on 4 vCPUs (AMD EPYC).", "ωB97X-D3(BJ) single points of a neutral and its cation, with the neutral's Hartree–Fock orbitals and G0W0 levels, in PySCF (4 atoms): 29 s on 4 vCPUs (AMD EPYC)."]}